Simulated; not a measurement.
{"formula": "TlSbS2", "space_group": "P-1", "property": "the band gap in LAK, TASK, mTASK or HLE17, semilocal stand-ins for a hybrid", "method": {"name": "a meta-GGA made for gaps, starting from the crystal as relaxed in r²SCAN+rVV10", "program": "VASP 6.6.1", "settings": {"functional": "HLE17"}, "run_in": "HLE17", "in_general": "Each meta-GGA is self-consistent on the ground state's structure and magnetic order, without spin–orbit coupling. Against measured gaps, our mean signed errors for s–p semiconductors and for insulators over 4.5 eV were: TASK +0.1 and −0.5 eV, mTASK +0.4 and +0.5, LAK −0.2 and −2.4, HLE17 −0.3 and −1.7, and r²SCAN −0.6 and −2.5. All were low for oxides with empty d shells, and TASK averaged −0.7 in oxides and fluorides. VASP gives the levels, and our own scripts find the band edges. Any check in GPAW calls Libxc through a wrapper of our own for LAK and HLE17, and makes some of its PAW files afresh.", "caveats": ["HLE17's authors scaled its exchange and correlation empirically, partly to match semiconductors' measured band gaps, and this crystal may have been among those used."]}, "structure": {"cell": {"a": 6.148, "b": 6.319, "c": 11.78, "alpha": 101.37, "beta": 97.6, "gamma": 104.03}, "sites": [["Tl", "2i", 0.0606, 0.3087, 0.1613], ["Tl", "2i", 0.3987, 0.7169, 0.5841], ["Sb", "2i", 0.095, 0.2168, 0.6556], ["Sb", "2i", 0.468, 0.7854, 0.0939], ["S", "2i", 0.0877, 0.1824, 0.4058], ["S", "2i", 0.1271, 0.2134, 0.8803], ["S", "2i", 0.4863, 0.8125, 0.8613], ["S", "2i", 0.499, 0.7795, 0.3251]], "relaxed_in": "r²SCAN+rVV10", "starting_structure": "a measured one from the Crystallography Open Database"}, "values": {"band_gap_in_HLE17_in_eV": 1.8, "excess_of_the_least_direct_gap_over_the_band_gap_in_HLE17_in_eV": 0.03}, "notes_on_the_results": {"notes": ["Band gap in HLE17, by VASP, on the structure that r²SCAN+rVV10 gave: 1.80 eV, indirect, from a point near k = (−0.44, 0.16, 0.15) to the zone-boundary point k = (0.5, 0, −0.5). At their nearest, the two edges' k-points lie 0.24 Å⁻¹ apart. The least direct gap is 1.84 eV, at a point near k = (−0.45, 0.11, 0.16). Here k is in the reciprocal axes of the conventional cell.", "Band gap in r²SCAN+rVV10 itself, by our DFT code in the ground state: 1.50 eV, indirect, from a point near k = (−0.43, 0.15, 0.15) to a point near k = (−0.46, 0.06, 0.21)."]}, "run_times": {"this_calculation": ["VASP, HLE17 ground state and band-edge search (16 atoms, 24 k-points): 20 min on 16 vCPUs (AMD EPYC)."]}}